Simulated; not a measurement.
{"formula": "InNbO4", "space_group": "P2/c", "property": "relaxed structure and ground state", "method": {"name": "LDA", "program": "dft", "in_general": "The crystal is relaxed with density functional theory in a plane-wave PAW code, using LDA, the local density approximation, with spin. DFT starts from a learned potential's guess (PET-MAD or PET-OMat) where that lies near the starting structure, and from the starting structure too where the guess goes far. A few collinear magnetic orders are tried wherever a moment survives, and the relaxation keeps the starting symmetry unless such an order lowers it. All this is at 0 K, for perfectly ordered crystals, without zero-point energy, spin–orbit coupling, a Hubbard U or long-range dispersion forces.", "caveats": ["Its PAW files were made for PBE, and in tests two programs' LDA formation energies typically differed by 0.01 eV per atom, and by 0.02 in oxides."]}, "values": {"volume_Å3_per_atom": 11.73, "density_g_per_cm3": 6.41, "formation_energy_eV_per_atom": -2.566, "band_gap_eV": 3.31, "least_direct_gap_eV": 3.47, "magnetic_order": "none"}, "structure": {"cell": {"a": 4.808, "b": 5.739, "c": 5.102, "beta": 90.91}, "sites": [["In", "2e", 0, 0.1803, 0.25], ["Nb", "2f", 0.5, 0.6769, 0.25], ["O", "4g", 0.2399, 0.118, 0.5983], ["O", "4g", 0.2848, 0.3986, 0.0632]], "relaxed_in": "LDA", "starting_structure": "a measured one from the Crystallography Open Database", "before_relaxation": {"space_group": "P2/c", "cell": {"a": 4.835, "b": 5.771, "c": 5.144, "beta": 91.13}, "sites": [["In", "2e", 0, 0.1825, 0.25], ["Nb", "2f", 0.5, 0.6779, 0.25], ["O", "4g", 0.24, 0.118, 0.599], ["O", "4g", 0.283, 0.398, 0.062]]}}, "measured": ["Measured at an unlisted temperature: a = 4.835 Å, b = 5.771 Å, c = 5.144 Å and β = 91.13° (Brixner and Chen, Materials Research Bulletin 15, 607, 1980; COD 1524100). The relaxed volume is 1.9% smaller. In the measured cell, the relaxed fractional coordinates put every atom within 0.02 Å of its measured place."], "notes_on_the_results": {"notes": ["Relaxed InNbO₄: space group P2/c, 12 atoms in the primitive cell, 11.73 Å³ per atom, 6.41 g/cm³", "Neighbours: In has 6 O (2 at 2.10, 2 at 2.13 and 2 at 2.21 Å) [InO₆ octahedron, angles 79 to 107°]. Nb has 6 O (2 at 1.88, 2 at 1.97 and 2 at 2.12 Å) [NbO₆ octahedron, uneven bonds, angles 74 to 102°]. O1 has 1 Nb at 1.88 Å and 2 In at 2.13 and 2.21 Å. O2 has 2 Nb at 1.97 and 2.12 Å and 1 In at 2.10 Å. The shortest Nb–Nb distance is 3.26 Å, In–In 3.28 Å and In–Nb 3.57 Å.", "Formation energy: −2.566 eV per atom, from tetragonal In (space group I4/mmm), bcc Nb (space group Im-3m) and O₂ molecules.", "Magnetism: no moments survive from a start with parallel spins.", "Band gap (LDA): 3.31 eV, indirect, from a point near k = (0.31, 0, −0.25) to a point near k = (0.17, 0, 0.49). The least direct gap is 3.47 eV, at the zone-boundary point k = (0, 0.5, 0). Here k is in the reciprocal axes of the conventional cell."]}, "run_times": {"this_calculation": ["LDA single point, 2 runs (12 atoms): 5 s (72 k-points, spin-polarised) and 8 s (256 k-points) on 4 vCPUs (AMD EPYC).", "LDA relaxation (12 atoms, 72 k-points, 7 steps): 7 s on 4 vCPUs (AMD EPYC).", "LDA single point with band energies, 3 runs (12 atoms, 72 k-points): from 5 s (bands at 40 k-points) to 9 s (bands at 149 k-points) on 4 vCPUs (AMD EPYC), summing to 20 s.", "Together these used 2.7 vCPU-minutes."]}}